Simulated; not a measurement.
{"material": "amorphous SiO₂/largely crystalline HfO₂ with an oxide layer of Sn, at 10.9×10¹⁴ cations/cm²", "family": "thinner and thicker dipole layers between amorphous silica and largely crystalline hafnia", "design": {"dopant": "Sn", "codopant": null, "share": 50, "cations": 12}, "added_cations_1e14_per_cm2": {"Sn": 10.88}, "method": "Learned potentials made this structure. NEP89 quenched the two films, and PET-MAD relaxed them, and then, with every mass set to 25 u, melted the middle of the stack at 5000 K, held it at 3200 K for 4.5 ps, cooled it to 1400 K in 9 ps and then to 100 K, and relaxed it. r²SCAN at 500 eV (PAW, Γ point, dipole correction) then relaxed it for up to 12 steps, towards 0.12 eV/Å. Atoms tagged 0 stayed where the potentials put them, and those tagged 2 moved as one body. The undoped stacks' and crystalline oxides' values were calculated beforehand in the DFT code, with the same PAW files. A threshold shift is the vacuum step of a blank, which is the same stack with a layer of HfO₂, less this stack's. The blank's layer has as many cations as this one. What HSE06 adds to the blank is taken from a blank with eight. No cell was tested for whether bonds still join the silica to the hafnia.", "check_against_measurements": "At this dose the method failed its check. With La, Al and Y, mean shifts from the blank were 0.37 V off, where predicting no shift gives 0.29, though the three came out in the measured order. From the stack with no layer, which wasn't the check's zero, they were 0.20 V off. The measured values were interpolated or scaled from other doses, and the other elements and quantities are unchecked at this one. No measured shift was compared for Sn.", "limits": "There is no silicon channel, gate metal or fixed charge, and the layer was put at the interface by hand. The potentials have no explicit long-range electrostatics. PET-MAD's energies favour large dipoles more than r²SCAN's do, so it probably exaggerates differences between layers. The slab's free faces can set its gap. The melt's height is fixed by an assumed volume for each oxide, which the added thickness mostly repeats.", "note": "This is one small glass. Its step scatters from glass to glass by 0.6 to 1.2 V, depending on the layer, so only the mean of many is a prediction. A state's shares are as the DFT code divides it among the atoms, and another division would give other shares.", "zero_of_the_shifts": "The blank only adds HfO₂ to HfO₂, which should shift nothing, yet its vacuum step lies 0.41 ± 0.05 V from that of the stack with no layer, for an unknown cause. So the zero of these shifts is unsure by about that much, and those from the blank were mostly more negative than the measured ones.", "threshold_shift_of_all_cells_V": {"mean": 0.073, "standard_error": 0.07, "cells": 122, "mean_from_the_stack_with_no_layer": 0.473}, "r2SCAN": {"vacuum_step_hafnia_less_silica_eV": -2.107, "slab_gap_eV": 2.553, "highest_filled_state_shares": {"O": 0.96, "Si": 0.02, "Hf": 0.0, "Sn": 0.01}, "lowest_empty_state_shares": {"O": 0.62, "Si": 0.01, "Hf": 0.04, "Sn": 0.33}, "threshold_shift_V": 0.39, "largest_force_left_eV_per_angstrom": 0.579, "dopants": {"Sn": {"effective_coordination_number": 5.23, "oxygen_bond_angstrom": 2.047, "share_of_its_oxygens_on_Si": 0.2, "share_of_its_oxygens_on_Hf": 0.55}}, "Si_O_Si_bridges": 44, "oxygens_on_one_Si": 8, "O_O_bonds": 0}, "structure_from_the_learned_potentials": {"cell_angstrom": [10.5, 10.5, 31.0], "elements": "O O Si O O O O O O Si Si Si Si O O Si O Si O O O Si Si O O Si O O Si O O O O Si O Si Si O O Si O O O O O O O O Si O O O Si O O O O Si Si Si Si O Si Si O O O O O Si O O Hf O O Hf O Hf Hf O O O Hf Hf O O Hf O Hf O Hf O O O Hf O Hf O O O O O Hf O O O O O O O O O O O O O O O O Hf O O Hf Hf O O O Hf O O Hf Hf O O O Hf O O Hf Hf O Hf Hf Hf Sn O O Sn O O O O Sn O O O O O Sn O Sn O O O Sn O O Sn O Sn O Sn O Sn O Sn O Sn O O", "tags": "110010010100100011101110111010101001111001101001011001010110000100111010212121212121211122222212111112212222111211112111111211222211222212212122111111111111111111111111111111111111", "positions_angstrom": [[1.25, 2.856, 12.993], [4.192, 8.643, 9.94], [0.344, 5.976, 6.33], [9.718, 9.804, 5.519], [6.604, 5.251, 18.412], [4.152, 6.838, 8.017], [7.251, 0.693, 5.403], [8.633, 4.305, 11.391], [0.529, 8.757, 7.638], [6.672, 9.623, 11.431], [0.458, 9.596, 9.01], [3.5, 6.407, 6.59], [4.308, 5.01, 11.815], [6.832, 5.11, 6.88], [0.654, 3.058, 8.062], [5.507, 4.121, 6.749], [6.867, 10.157, 9.901], [9.384, 8.406, 11.265], [10.014, 5.452, 13.236], [6.113, 8.684, 8.023], [1.762, 2.249, 10.379], [6.252, 4.058, 9.486], [8.748, 5.674, 12.235], [4.323, 5.068, 6.133], [0.24, 8.452, 12.156], [1.539, 9.386, 11.871], [6.262, 7.717, 18.158], [5.189, 3.599, 8.257], [0.543, 2.077, 9.364], [5.562, 2.706, 5.877], [4.787, 4.838, 13.326], [8.28, 10.356, 7.606], [8.806, 9.869, 16.576], [6.818, 10.139, 8.29], [4.544, 0.043, 5.487], [2.366, 2.714, 11.809], [4.745, 1.0, 13.076], [5.755, 8.331, 11.829], [9.629, 9.033, 9.776], [5.759, 1.071, 6.04], [3.595, 9.379, 7.637], [3.886, 6.513, 11.462], [7.103, 2.743, 9.926], [9.48, 6.137, 7.26], [3.561, 1.688, 12.225], [8.721, 3.647, 7.61], [3.735, 7.748, 5.628], [1.571, 9.518, 10.227], [0.486, 8.895, 6.003], [9.659, 2.201, 10.185], [9.033, 6.838, 11.138], [1.92, 6.02, 6.808], [4.563, 8.34, 8.441], [8.037, 1.946, 12.277], [1.916, 9.595, 5.558], [5.444, 4.561, 10.758], [0.292, 7.362, 5.434], [4.205, 8.064, 11.437], [7.29, 2.221, 13.688], [8.717, 0.44, 6.135], [3.476, 9.358, 6.009], [0.119, 4.393, 5.851], [10.071, 3.192, 6.846], [8.373, 2.799, 10.938], [9.642, 1.796, 6.133], [0.574, 0.648, 8.633], [3.003, 8.789, 12.248], [1.264, 0.185, 12.802], [7.884, 1.075, 14.676], [8.234, 5.179, 7.747], [8.167, 9.259, 11.94], [5.866, 0.78, 7.636], [6.718, 5.902, 24.07], [6.563, 3.1, 21.256], [4.969, 7.015, 23.779], [8.38, 4.403, 17.94], [6.717, 4.529, 25.542], [4.973, 4.294, 21.497], [1.47, 3.238, 25.17], [3.382, 6.535, 18.072], [3.22, 4.529, 25.541], [6.679, 0.206, 22.021], [8.469, 8.488, 25.166], [3.18, 1.631, 20.067], [1.472, 9.743, 23.584], [10.176, 8.373, 21.701], [8.582, 4.42, 21.434], [3.303, 3.144, 21.433], [3.218, 5.902, 24.068], [3.218, 9.779, 25.542], [10.219, 0.655, 24.066], [10.219, 4.531, 25.543], [3.219, 2.088, 25.597], [6.719, 7.338, 25.595], [10.321, 9.581, 17.626], [1.47, 4.493, 23.586], [10.334, 7.24, 20.03], [10.248, 5.661, 21.8], [2.819, 2.064, 15.461], [7.475, 2.554, 17.633], [3.256, 8.346, 21.93], [8.467, 4.493, 23.587], [8.469, 3.238, 25.17], [6.895, 0.098, 18.313], [10.219, 2.09, 25.594], [3.218, 7.338, 25.593], [4.969, 1.766, 23.78], [10.219, 7.341, 25.594], [1.495, 0.426, 20.111], [1.408, 2.918, 19.761], [8.643, 5.933, 19.763], [8.467, 9.743, 23.582], [8.521, 5.178, 16.136], [10.25, 0.396, 21.945], [4.987, 0.485, 19.902], [3.301, 0.424, 21.885], [8.468, 7.017, 23.779], [10.46, 4.316, 17.824], [6.849, 5.614, 21.837], [6.78, 1.919, 19.578], [6.904, 8.39, 21.017], [10.24, 3.137, 21.728], [10.261, 1.657, 20.302], [6.718, 0.652, 24.07], [4.494, 8.51, 19.854], [3.066, 5.617, 21.916], [10.218, 9.781, 25.536], [1.47, 8.488, 25.166], [4.968, 9.74, 23.585], [1.47, 1.77, 23.779], [8.481, 9.684, 21.41], [1.446, 4.313, 21.372], [4.97, 4.491, 23.584], [6.72, 2.088, 25.596], [6.72, 9.779, 25.541], [4.969, 8.486, 25.168], [8.63, 3.26, 19.739], [8.469, 1.769, 23.779], [3.218, 0.652, 24.07], [1.522, 9.502, 21.547], [1.468, 7.018, 23.778], [4.956, 9.62, 21.531], [10.218, 5.903, 24.07], [4.97, 3.237, 25.168], [7.403, 0.834, 16.521], [5.666, 2.175, 13.743], [4.177, 10.443, 14.153], [4.241, 2.88, 17.093], [2.552, 4.001, 17.404], [2.874, 1.44, 17.949], [5.845, 0.308, 12.128], [0.094, 2.728, 15.575], [5.192, 6.196, 17.192], [5.204, 4.368, 16.228], [3.858, 9.14, 17.042], [4.85, 2.886, 19.106], [5.238, 1.138, 16.574], [7.66, 3.68, 14.279], [3.191, 6.997, 20.29], [1.467, 5.716, 19.781], [5.275, 9.488, 18.321], [2.969, 4.169, 11.541], [1.275, 10.457, 15.916], [1.14, 5.75, 15.63], [1.158, 1.419, 14.34], [9.419, 9.032, 19.402], [0.286, 7.46, 17.894], [1.11, 2.585, 17.466], [10.362, 1.161, 18.181], [1.503, 5.808, 17.554], [7.446, 6.134, 13.046], [6.364, 5.233, 14.404], [7.414, 5.235, 9.168], [6.708, 6.728, 19.929], [4.882, 5.851, 20.21], [3.383, 0.171, 15.939], [5.85, 6.809, 15.473], [10.103, 4.718, 15.008], [8.386, 0.836, 20.256], [1.634, 8.236, 19.967]]}, "structure_after_r2SCAN": {"cell_angstrom": [10.5, 10.5, 31.0], "elements": "O O Si O O O O O O Si Si Si Si O O Si O Si O O O Si Si O O Si O O Si O O O O Si O Si Si O O Si O O O O O O O O Si O O O Si O O O O Si Si Si Si O Si Si O O O O O Si O O Hf O O Hf O Hf Hf O O O Hf Hf O O Hf O Hf O Hf O O O Hf O Hf O O O O O Hf O O O O O O O O O O O O O O O O Hf O O Hf Hf O O O Hf O O Hf Hf O O O Hf O O Hf Hf O Hf Hf Hf Sn O O Sn O O O O Sn O O O O O Sn O Sn O O O Sn O O Sn O Sn O Sn O Sn O Sn O Sn O O", "tags": "110010010100100011101110111010101001111001101001011001010110000100111010212121212121211122222212111112212222111211112111111211222211222212212122111111111111111111111111111111111111", "positions_angstrom": [[1.546, 2.905, 13.258], [4.191, 8.593, 9.951], [0.344, 5.976, 6.33], [9.718, 9.804, 5.519], [7.546, 5.291, 18.202], [4.152, 6.838, 8.017], [7.251, 0.693, 5.403], [8.975, 4.229, 11.271], [0.529, 8.757, 7.638], [6.721, 9.571, 11.415], [0.458, 9.596, 9.01], [3.5, 6.407, 6.59], [4.308, 5.113, 11.834], [6.832, 5.11, 6.88], [0.654, 3.058, 8.062], [5.507, 4.121, 6.749], [6.892, 10.154, 9.906], [9.475, 8.39, 11.284], [10.388, 5.371, 13.13], [6.113, 8.684, 8.023], [1.573, 2.343, 10.519], [6.208, 4.16, 9.475], [9.106, 5.576, 12.152], [4.323, 5.068, 6.133], [0.297, 8.583, 12.217], [1.601, 9.472, 11.84], [7.164, 7.747, 18.067], [5.189, 3.599, 8.257], [0.493, 2.077, 9.35], [5.562, 2.706, 5.877], [4.954, 4.812, 13.272], [8.28, 10.356, 7.606], [9.687, 10.054, 16.409], [6.818, 10.139, 8.29], [4.544, 0.043, 5.487], [2.401, 2.811, 11.823], [4.82, 1.118, 12.961], [5.795, 8.284, 11.813], [9.655, 9.05, 9.807], [5.759, 1.071, 6.04], [3.595, 9.379, 7.637], [3.774, 6.617, 11.723], [6.995, 2.864, 10.046], [9.48, 6.137, 7.26], [3.686, 1.827, 12.051], [8.721, 3.647, 7.61], [3.735, 7.748, 5.628], [1.605, 9.526, 10.205], [0.486, 8.895, 6.003], [9.52, 2.086, 9.984], [9.352, 6.794, 11.105], [1.92, 6.02, 6.808], [4.563, 8.34, 8.441], [8.109, 1.928, 12.183], [1.916, 9.595, 5.558], [5.338, 4.826, 10.633], [0.292, 7.362, 5.434], [4.219, 8.116, 11.476], [7.459, 2.159, 13.634], [8.717, 0.44, 6.135], [3.476, 9.358, 6.009], [0.119, 4.393, 5.851], [10.071, 3.192, 6.846], [8.394, 2.799, 10.857], [9.642, 1.796, 6.133], [0.574, 0.648, 8.633], [3.088, 8.979, 12.259], [1.327, 0.327, 12.724], [8.115, 0.929, 14.478], [8.234, 5.179, 7.747], [8.193, 9.154, 11.94], [5.866, 0.78, 7.636], [7.666, 5.82, 23.964], [7.576, 3.06, 21.242], [5.918, 6.934, 23.673], [9.31, 4.352, 17.766], [7.665, 4.447, 25.436], [5.905, 4.226, 21.326], [2.419, 3.157, 25.064], [4.218, 6.565, 17.926], [4.168, 4.448, 25.435], [7.63, 0.15, 21.892], [9.418, 8.407, 25.06], [4.086, 1.558, 20.103], [2.42, 9.662, 23.477], [11.106, 8.283, 21.598], [9.497, 4.34, 21.331], [4.24, 3.068, 21.455], [4.166, 5.82, 23.961], [4.167, 9.697, 25.436], [11.168, 0.574, 23.96], [11.167, 4.45, 25.437], [4.168, 2.007, 25.49], [7.668, 7.257, 25.489], [11.148, 9.559, 17.492], [2.419, 4.411, 23.48], [11.261, 7.137, 19.921], [11.179, 5.6, 21.703], [3.09, 2.102, 15.662], [8.293, 2.554, 17.573], [4.189, 8.25, 21.827], [9.416, 4.412, 23.481], [9.418, 3.156, 25.063], [7.728, 0.137, 18.142], [11.168, 2.009, 25.488], [4.167, 7.256, 25.486], [5.918, 1.685, 23.673], [11.168, 7.26, 25.488], [2.435, 0.355, 20.083], [2.367, 2.839, 19.771], [9.559, 5.856, 19.659], [9.416, 9.661, 23.476], [9.557, 4.868, 15.95], [11.163, 0.309, 21.847], [5.932, 0.457, 19.84], [4.252, 0.33, 21.813], [9.417, 6.936, 23.672], [11.389, 4.248, 17.847], [7.763, 5.572, 21.71], [7.793, 1.848, 19.586], [7.777, 8.335, 20.883], [11.147, 3.081, 21.654], [11.213, 1.603, 20.24], [7.667, 0.571, 23.963], [5.309, 8.521, 19.722], [4.05, 5.542, 21.794], [11.167, 9.7, 25.429], [2.419, 8.407, 25.06], [5.917, 9.658, 23.479], [2.419, 1.688, 23.673], [9.424, 9.58, 21.293], [2.381, 4.258, 21.297], [5.918, 4.409, 23.478], [7.668, 2.007, 25.489], [7.668, 9.698, 25.435], [5.918, 8.404, 25.062], [9.55, 3.173, 19.632], [9.417, 1.688, 23.672], [4.167, 0.571, 23.964], [2.442, 9.395, 21.456], [2.417, 6.937, 23.671], [5.903, 9.529, 21.43], [11.167, 5.822, 23.964], [5.918, 3.156, 25.062], [8.212, 0.928, 16.383], [5.826, 2.179, 13.657], [3.975, 10.792, 14.106], [5.202, 2.988, 17.328], [3.453, 3.962, 17.552], [3.855, 1.389, 17.976], [5.862, 0.229, 12.138], [0.534, 2.432, 15.627], [6.056, 6.288, 17.094], [5.88, 4.445, 16.208], [4.93, 9.179, 16.778], [5.811, 2.973, 19.275], [5.97, 1.337, 16.431], [7.85, 3.566, 14.302], [4.092, 6.931, 20.152], [2.398, 5.659, 19.712], [6.156, 9.492, 18.248], [2.956, 4.278, 11.563], [2.046, 10.198, 16.018], [2.032, 5.329, 15.457], [1.701, 1.173, 14.435], [10.277, 8.9, 19.308], [1.159, 7.349, 17.758], [1.966, 2.569, 17.344], [11.345, 1.082, 18.159], [2.363, 5.725, 17.375], [7.735, 5.976, 12.874], [6.622, 5.15, 14.233], [7.432, 5.27, 9.174], [7.656, 6.664, 19.793], [5.814, 5.83, 20.044], [4.082, 0.33, 16.118], [6.495, 6.817, 15.298], [11.012, 4.359, 14.657], [9.351, 0.718, 20.114], [2.533, 8.18, 19.846]]}, "run_times": ["melt and quench of 2 cells with the learned potential PET-MAD, 64 runs (180 atoms): 2,368 to 6,278 s each on 4 vCPUs (AMD EPYC, Intel Xeon).", "r²SCAN relaxation, 126 runs (180 atoms): 95 to 953 s each on 16 vCPUs (AMD EPYC, Intel Xeon).", "HSE06 single point, 4 runs (180 atoms): 495 to 912 s each on 16 vCPUs (AMD EPYC, Intel Xeon)."]}